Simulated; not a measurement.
{"formula": "BaLu2S4", "space_group": "Pnma", "property": "orbital make-up of the electronic states", "method": {"name": "r²SCAN, with Löwdin's projections of the states", "program": "our DFT code", "known_error": "In our tests on 61 crystals, our DFT code and VASP agreed within 0.05 eV on a centre and 1 point on a share nine times in ten, but another choice of orbitals often changes a share by 10 to 60% of itself, and typically moves a centre by 0.1 eV, or by 0.3 for an early metal's d and 0.7 for a metal's p."}, "notes": ["Our DFT code projects the states on free atoms' orbitals, made orthogonal by Löwdin's method, and our own script averages over energy, so counts and shares are approximate.", "A shell's centre is the mean energy of the middle 80% of its filled states, over all its element's atoms, and its marks are the means around their 10% and 90% points. Its count includes its share of the bonds, so a formally empty shell has one too.", "Energies are from the valence-band top, and states are counted down to −12 eV, or −17 for Ba 5p, Lu 5d and S 3p. A shell may have gaps between its marks, so its centre is a mean and needn't be a level. Weight in a distant band can pull a mark far out, and the centre too.", "The shares of the highest filled and the lowest empty state are means over any states that are degenerate with them. Those within 0.3 eV can differ, since a flatter band nearby can outweigh that state.", "The rest of the states lies in shells that aren't named, such as most elements' outer s, or in no orbital, as between the atoms. Most metals' empty p shells aren't projected on, so their neighbours' counts and shares take in part of that weight.", "The empty d shell of Ba is projected on for the shares, and not for the counts.", "The d shells of Ba and Lu are wide enough to take in part of the neighbours' states, so their weight in the filled states can be too high.", "r²SCAN puts Lu's filled 4f levels too high, so their centre is too shallow.", "These states are calculated without spin–orbit coupling, which would split Ba 5p and Lu 4f.", "The remaining notes are on the crystal's structure and ground state.", "The gap in r²SCAN is typically 20 to 30% too narrow, by our tests."], "structure": {"cell": {"a": 12.17, "b": 3.959, "c": 14.304}, "sites": [["Ba", "4c", 0.241, 0.25, 0.1631], ["Lu", "4c", 0.064, 0.25, 0.3914], ["Lu", "4c", 0.0794, 0.25, 0.8994], ["S", "4c", 0.0819, 0.25, 0.5756], ["S", "4c", 0.2941, 0.25, 0.8426], ["S", "4c", 0.3787, 0.25, 0.5235], ["S", "4c", 0.4757, 0.25, 0.2833]], "relaxed_in": "r²SCAN", "starting_structure": "a measured one from the Crystallography Open Database"}, "values": {"filled_shells": {"Ba 5p": {"electrons_per_atom": 6.0, "centre_eV": -12.05, "lower_mark_eV": -12.9, "upper_mark_eV": -11.0}, "Lu 5d": {"electrons_per_atom": 1.8, "centre_eV": null, "lower_mark_eV": null, "upper_mark_eV": -1.2}, "Lu 4f": {"electrons_per_atom": 14.0, "centre_eV": -3.82, "lower_mark_eV": -3.9, "upper_mark_eV": -3.7}, "S 3p": {"electrons_per_atom": 4.9, "centre_eV": -1.87, "lower_mark_eV": -3.3, "upper_mark_eV": -0.7}}, "shares_within_0.3_eV_of_the_valence_band_top_percent": {"S 3p": 92, "Lu 5d": 3, "Lu 4f": 2, "Ba 5d": 1, "the rest": 2}, "shares_within_0.3_eV_of_the_conduction_band_bottom_percent": {"Lu 5d": 49, "Ba 5d": 38, "S 3p": 4, "the rest": 9}, "shares_of_the_highest_filled_state_percent": {"S 3p": 94, "Lu 4f": 2, "Lu 5d": 2, "the rest": 2}, "shares_of_the_lowest_empty_state_percent": {"Lu 5d": 50, "Ba 5d": 39, "S 3p": 2, "the rest": 10}}, "ground_state": {"method": "r²SCAN", "program": "our DFT code", "energy_above_hull_meV_per_atom": 0, "magnetic_order": "none"}, "notes_on_the_results": {"notes": ["Part of Lu 5d lies far down, among the s bands, which pull its lower mark down to −11.7 eV, and can pull its centre too, which comes out at −3.71 eV, so neither is given as a value.", "The highest energy at which Ba 5p holds most of the states is −11.76 eV, with no empty range between that and the next filled states."]}, "run_times": {"this_property": ["Our DFT code, r²SCAN single point with density of states, 2 runs (28 atoms, 63 k-points, 280-point k-mesh for the density of states): 94 s to 1.7 min each on 16 vCPUs (AMD EPYC).", "Of these, the runs added for the analysis of the shells (methods run: r²SCAN) used 28 vCPU-minutes.", "Of these, the runs added for the analysis of the band edges (methods run: r²SCAN) used 25 vCPU-minutes.", "A calculation may also rest on runs that weren't added for it."]}}